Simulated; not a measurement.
{"formula": "Sr3Pt8Bi", "space_group": "R3m", "property": "Bader charges", "method": {"name": "r²SCAN, with Bader's analysis of the density", "program": "our DFT code", "known_error": "In our tests on over 100 crystals, our DFT code's and VASP's mean charges of an element differed by 0.01 e in the median, and by about 0.3 e at most, in perchlorates, where our DFT code's match a calculation with all the electrons."}, "notes": ["Sites are numbered by element in the order of the structure's list, and are given only where an element's atoms differ by 0.05 e or more.", "A Bader charge is not an oxidation state: in a salt it's usually smaller, and in an alloy it also counts how the atoms share the space.", "Our own script averages the atoms' charges, and gives any maximum of the density on a bond between two like atoms of a non-metal or metalloid to those atoms.", "Electrons between the atoms, as in an electride, count as an atom's unless the density has a maximum there.", "The values leave out spin–orbit coupling."], "values": {"mean_charges_e": {"Sr": 1.39, "Pt": -0.59, "Bi": 0.57}, "charges_of_unlike_sites_e": {"Pt1": -0.53, "Pt2": -0.61, "Pt3": -0.63, "Pt4": -0.56}, "mean_basin_volumes_Å3": {"Sr": 16.4, "Pt": 20.7, "Bi": 22.7}}, "structure": {"cell": {"a": 5.538, "c": 26.852}, "sites": [["Sr", "3a", 0, 0, 0], ["Sr", "3a", 0, 0, 0.1275], ["Sr", "3a", 0, 0, 0.5089], ["Pt", "3a", 0, 0, 0.3128], ["Pt", "3a", 0, 0, 0.8144], ["Pt", "9b", 0.1652, 0.8348, 0.3983], ["Pt", "9b", 0.1661, 0.8339, 0.8974], ["Bi", "3a", 0, 0, 0.6404]], "relaxed_in": "r²SCAN", "starting_structure": "a calculated one from the Alexandria database"}, "ground_state": {"method": "r²SCAN", "program": "our DFT code", "energy_above_hull_meV_per_atom": 40, "magnetic_order": "none"}, "run_times": {"this_property": ["Our DFT code, r²SCAN single point with Bader charges (12 atoms, 392 k-points): 46 s on 4 vCPUs (AMD EPYC)."]}}